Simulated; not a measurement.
{"material": "A monolayer of PbSnSSe (Sn and S above, Pb and Se below), of SnS's type", "series": ["Monolayers of SnS's type, with X and S above, Pb and Se below: the element X changes", "Monolayers of SnS's type, with Sn and S above, X and Se below: the element X changes", "Monolayers of SnS's type, with Sn and X above, Pb and Se below: the element X changes", "Monolayers of SnS's type, with Sn and S above, Pb and X below: the element X changes"], "method": "Plane-wave PAW DFT in VASP, with static nuclei and a dipole correction, for a free-standing layer. It's relaxed in r²SCAN+rVV10 at 500 eV and 10×10 k-points, and everything is relaxed again in each of r²SCAN, PBEsol and LDA. The polar form's lattice is relaxed. HSE06 gives single points on the r²SCAN+rVV10 structures, at 350 eV and 8×8 k-points. Levels are generalised Kohn–Sham ones, on the mesh and the lines of symmetry, or for HSE06 on its mesh and at the main method's edges and valleys. Spin–orbit coupling is left out unless it's named, and starts with spin were tried in r²SCAN+rVV10. The layer's type of structure is assumed, and it may never have been made in that form. The polar form is tested by shaking it and relaxing it again without symmetry, in one cell. A reversal is the same in every cell, on the polar form's lattice. Its path is a climbing-image elastic band without symmetry, by way of the lowest of several forms that lie midway between the polarities. Any other of those that lies under that band's top gets a band too, and the lowest top, to within 1%, is the barrier. It's tested for a lower way beside it, by its curvatures or, if it's a midway form, by a shake. HSE06's barrier is only the highest of its energies at the summits and wells of r²SCAN+rVV10's path, and not its own saddle's. Real layers switch by nuclei and moving walls, so the barrier gives no coercive field or Curie temperature. The FFT grids are set by hand, so that compared runs share them, and VASP warns wherever one is under its accurate size.", "definitions": "The layer has two puckered planes, in a rectangular cell of 4 atoms. Its polar shift is the metals' along x (armchair), against the chalcogens that they face across the layer. The polarisation is the dipole per area, from Berry phases on the straight way from no shift, and the effective charge is a metal's share of that dipole over the shift. The potential's step is the electrostatic potential in the vacuum above less that below, and so is positive where the dipole points up. An electron's vacuum level is that much higher below than above. The barrier is the top of the path over the polar form, with that form's lattice held. A free lattice could instead turn its polar axis by way of the form with the shift along the diagonal, which lies far lower.", "known_errors": ["Against measurements, r²SCAN+rVV10's mean absolute error, as a share of their mean, is 0.4% for lattice constants (16 values; 8% in changes between like cases, with 15 of 16 the right way; mark met); 21% for polar displacements in the types of NbOI₂ and CuInP₂S₆ (8 values, mostly too low; 33% in changes between like cases, with 5 of 5 the right way; mark missed); 5% for the metals' pairing in NbOI₂'s type (3 values, mostly too high; 16% in changes between like cases, with 3 of 3 the right way; mark met); and it's right on whether one cell is polar, antipolar or centred for 17 of 17 compounds (mark met). The marks are our own, and were set beforehand. Nearly all those measurements are of bulk crystals, and some at room temperature. They don't include the lattices of SnS, SnSe, GeS or GeSe, on which the methods differ far more.", "Polarisations and barriers weren't checked against measurements. In an early sample of these monolayers, r²SCAN+rVV10's barriers differ from the RPA's by 4.6% (4 cases, mostly above, and 8% at worst). A barrier depends steeply on the lattice. Repeats with other shakes and four times the search found no lower form, and moved the relaxed barriers by up to 0.2 meV a cell in SnS, GeSe and In₂Se₃, and 2.5 meV (0.9%) in CuInP₂S₆.", "In an early sample, Quantum ESPRESSO differs from VASP by 0.1% (2 cases, mostly below, and 0.8% at worst) in the polarisation, and 3.0% (2 cases, and 47% at worst) in the barrier. Each such percentage is the sum of the differences' sizes over the sum of the values'. A later case can differ by more than the sample's worst.", "Band edges and gaps weren't checked against measurements. These methods' gaps, HSE06's included, are usually under a free layer's quasiparticle gap.", "That coupling would move an edge on those atoms by tenths of an eV, and usually narrow the gap."], "verdict": {"r²SCAN+rVV10": "The polar form is a local minimum.", "r²SCAN": "The polar form is a local minimum.", "PBEsol": "The polar form is a local minimum.", "LDA": "The polar form is a local minimum.", "methods_agree_on_whether_it_has_a_stable_polar_form": "yes", "lower_forms": "Another form, listed below or met on the path of reversal, lies under it by at least 11 meV a cell in r²SCAN+rVV10."}, "form_relaxed_from_a_polar_start": {"r²SCAN+rVV10": {"lattice_A": [4.421, 4.165], "thickness_A": 2.93, "polar_shift_A": 0.323}, "r²SCAN": {"lattice_A": [4.483, 4.173], "thickness_A": 2.91, "polar_shift_A": 0.366}, "PBEsol": {"lattice_A": [4.311, 4.178], "thickness_A": 2.79, "polar_shift_A": 0.225}, "LDA": {"lattice_A": [4.258, 4.14], "thickness_A": 2.81, "polar_shift_A": 0.21}, "r²SCAN+rVV10_bonds_A": ["Pb: 1 S at 2.66, 2 Se at 2.94, 2 Se at 3.16", "Sn: 2 S at 2.71, 1 Se at 2.71, 2 S at 3.43"], "polarisation_pC_per_m": {"r²SCAN+rVV10": 243.0, "r²SCAN": 267.0, "PBEsol": 182.0, "LDA": 179.0, "HSE06": 241.0}, "effective_charge_e": {"r²SCAN+rVV10": 4.3, "r²SCAN": 4.3, "PBEsol": 4.5, "LDA": 4.7, "HSE06": 4.3}, "potential's_step_V": {"r²SCAN+rVV10": -0.712, "r²SCAN": -0.704, "PBEsol": -0.529, "LDA": -0.52, "HSE06": -0.695}, "gap_eV": {"r²SCAN+rVV10": 1.669, "r²SCAN": 1.703, "PBEsol": 1.174, "LDA": 1.11, "HSE06": 1.916}, "valence_and_conduction_edges_against_the_vacuum_above_eV": {"r²SCAN+rVV10": [-5.042, -3.373], "r²SCAN": [-5.088, -3.385], "PBEsol": [-4.689, -3.515], "LDA": [-4.803, -3.693], "HSE06": [-5.176, -3.26]}, "their_places": {"r²SCAN+rVV10": ["0.80 of the way from Γ to X", "0.89 of the way from Γ to Y"], "HSE06": ["0.80 of the way from Γ to X", "0.89 of the way from Γ to Y"]}}, "other_forms'_energies_on_that_lattice_meV_per_cell": {"with no polar shift": {"r²SCAN+rVV10": 105.54, "r²SCAN": 136.97, "PBEsol": 37.07, "LDA": 30.49, "HSE06": 101.71}, "with the shift turned along y": {"r²SCAN+rVV10": 63.63, "r²SCAN": 87.32, "PBEsol": 18.78, "LDA": 15.54}, "with the cell's two metals shifted opposite ways": {"r²SCAN+rVV10": "relaxes to the polar form", "r²SCAN": "relaxes to the polar form", "PBEsol": "relaxes to the polar form", "LDA": "relaxes to the polar form"}, "relaxed from a start with the two planes slid opposite ways, and the metals close together between the chalcogens": {"r²SCAN+rVV10": 413.96, "r²SCAN": "relaxes to the polar form", "PBEsol": "relaxes to the polar form", "LDA": "relaxes to the polar form"}}, "other_forms'_energies_on_their_own_lattices_meV_per_cell": {"with no polar shift": {"r²SCAN+rVV10": 72.19, "r²SCAN": 87.49, "PBEsol": 27.11, "LDA": 22.67}, "with the shift along the diagonal": {"r²SCAN+rVV10": 21.83, "r²SCAN": 27.23, "PBEsol": 6.8, "LDA": 5.85}}, "reversal_with_the_lattice_held": {"barrier_meV_per_cell": {"r²SCAN+rVV10": 63.67, "r²SCAN": 87.42, "PBEsol": 18.8, "LDA": 15.55, "HSE06": 62.98}, "methods_agree_that_the_top_is_above_the_polar_form": "yes", "route": {"r²SCAN+rVV10": "Relaxed along its whole length. At its top the shift is turned along y.", "r²SCAN": "Relaxed along its whole length. At its top the shift is turned along y.", "PBEsol": "Relaxed along its whole length. At its top the shift is turned along y.", "LDA": "Relaxed along its whole length. At its top the shift is turned along y."}, "r²SCAN+rVV10_path": {"distance_over_all_atoms_A": [0.0, 0.12, 0.24, 0.37, 0.51, 0.6, 0.73, 0.85, 0.94, 1.04], "energy_meV_per_cell": [0.0, 13.2, 38.3, 58.3, 63.7, 61.7, 47.5, 24.9, 7.3, 0.0], "polar_shift_A": [0.32, 0.27, 0.2, 0.11, 0.0, -0.07, -0.16, -0.22, -0.28, -0.32], "bonds_at_the_top_A": ["Pb: 1 S at 2.65, 1 Se at 2.99, 1 Se at 3.00, 2 Se at 3.09", "Sn: 1 Se at 2.69, 2 S at 2.78, 2 S at 3.34"], "largest_force_left_at_the_top_eV_per_A": 0.009}}, "other_forms_in_larger_cells": {"search": "The learned potential PET-MAD relaxed 96 shaken starts in cells of 1×1, 2×1, 1×2, 3×1 and 2×2, on the polar form's lattice. r²SCAN+rVV10 then roughly relaxed its lowest other forms, which can lead back to one that is listed above.", "r²SCAN+rVV10": [{"cell": "2×2", "energy_over_the_polar_form_meV_per_cell": 3.0, "space_group_within_0.1_A": "Cmm2", "size_of_its_step_V": 0.72, "thickness_A": 2.86}, {"cell": "2×2", "energy_over_the_polar_form_meV_per_cell": -11.0, "space_group_within_0.1_A": "P1", "size_of_its_step_V": 0.74, "thickness_A": 2.94}]}, "r²SCAN+rVV10_structure_relaxed_from_a_polar_start": {"cell_A": [[4.4213, 0.0, 0.0], [0.0, 4.1648, 0.0], [0.0, 0.0, 17.0]], "fractional_positions": {"Sn": "0.1107 0.0000 0.5860", "Pb": "0.5534 0.5000 0.4140", "S": "0.4987 0.5000 0.5696", "Se": "0.0190 0.0000 0.4284"}}, "run_times": ["r²SCAN+rVV10 relaxation in VASP, 10 runs (4 atoms): 102 to 1,489 s each on 8 vCPUs (AMD EPYC, Intel Xeon).", "r²SCAN+rVV10 single point and bands in VASP (4 atoms): 174 s on 16 vCPUs (AMD EPYC).", "r²SCAN+rVV10 relaxation in VASP, 2 runs (4 atoms): 666 to 789 s each on 16 vCPUs (AMD EPYC).", "r²SCAN+rVV10 elastic band in VASP (4 atoms): 2,145 s on 32 vCPUs (Intel Xeon).", "r²SCAN+rVV10 Berry phases in VASP (4 atoms): 539 s on 16 vCPUs (AMD EPYC).", "r²SCAN relaxation in VASP, 10 runs (4 atoms): 84 to 1,805 s each on 8 vCPUs (AMD EPYC, Intel Xeon).", "r²SCAN single point and bands in VASP (4 atoms): 144 s on 16 vCPUs (AMD EPYC).", "r²SCAN relaxation in VASP, 2 runs (4 atoms): 700 to 902 s each on 16 vCPUs (AMD EPYC).", "r²SCAN elastic band in VASP (4 atoms): 1,770 s on 32 vCPUs (AMD EPYC).", "r²SCAN Berry phases in VASP (4 atoms): 460 s on 16 vCPUs (AMD EPYC).", "PBEsol relaxation in VASP, 11 runs (4 atoms): 57 to 885 s each on 8 vCPUs (AMD EPYC, Intel Xeon).", "PBEsol single point and bands in VASP (4 atoms): 76 s on 16 vCPUs (AMD EPYC).", "PBEsol single point and bands with spin–orbit coupling in VASP (4 atoms): 186 s on 32 vCPUs (AMD EPYC).", "PBEsol elastic band in VASP (4 atoms): 986 s on 32 vCPUs (Intel Xeon).", "PBEsol Berry phases in VASP (4 atoms): 154 s on 16 vCPUs (Intel Xeon).", "LDA relaxation in VASP, 11 runs (4 atoms): 51 to 913 s each on 8 vCPUs (AMD EPYC, Intel Xeon).", "LDA single point and bands in VASP (4 atoms): 53 s on 16 vCPUs (Intel Xeon).", "LDA elastic band in VASP (4 atoms): 1,709 s on 32 vCPUs (AMD EPYC).", "LDA Berry phases in VASP (4 atoms): 169 s on 16 vCPUs (Intel Xeon).", "HSE06 single point in VASP, 3 runs (4 atoms): 1,257 to 1,563 s each on 32 vCPUs (AMD EPYC, Intel Xeon).", "r²SCAN+rVV10 single points with spin in VASP (4 atoms): 440 s on 16 vCPUs (AMD EPYC).", "r²SCAN+rVV10 single points with spin in VASP (4 atoms): 482 s on 8 vCPUs (Intel Xeon).", "HSE06 Berry phases in VASP (4 atoms): 1,275 s on 16 vCPUs (Intel Xeon).", "a search for other forms with the learned potential PET-MAD (16 atoms): 50 s on 16 vCPUs (AMD EPYC).", "r²SCAN+rVV10 relaxation in VASP, 2 runs (16 atoms): 372 to 530 s each on 32 vCPUs (AMD EPYC).", "r²SCAN+rVV10 single points in VASP (16 atoms): 323 s on 16 vCPUs (AMD EPYC)."]}